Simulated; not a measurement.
{"series": "On MgF₂(110), HL hands one L to one Mg atom, and leaves with one of the surface's halogen atoms", "what_changes": "the ligand L", "about": "These values are gathered from the members' own records, and the series may have further members that aren't given here. A pair of members is compared in the methods that have both. The methods disagree on it if two put it in opposite orders, each by more than any stated margin, and it's otherwise too close to tell if one is within that margin. Signs are counted likewise. A percentage is null where the mean size is within the margin. Agreement between methods doesn't show that they're right.", "quantities": [{"quantity": "the largest rise on the whole way from the reactants to the products, any desorption included, in eV", "methods_and_checks": ["A model of a step in thermal atomic layer etching. Materials and reagents are varied systematically, so this pair needn't be a known or workable etch. A star marks what is bound to the surface. Each gas is the one written molecule, though some would condense or form dimers, as those of Al and Ga do strongly. Plane-wave PAW DFT on slabs in the DFT code, with no zero-point terms. A learned potential proposed the structures, r²SCAN+rVV10 converged them, and any other method is a single point on those. This sort missed our check against the temperatures at which chlorosilanes begin to exchange Cl for F on fluoride powders, which tests only an order. Over 14 cases, the path's highest point over the free reagent in r²SCAN+rVV10 put 16 of 22 like pairs (73%) in the measured order, where the mark was 75% and chance gives 50%. No other reagent or sort of surface was tested. Si(CH₃)₄, which doesn't react, lay above SiCl₄ on 5 of the 5 fluorides that have both values, where the mark was 5 of 6. No single step's measured barrier was found. RPBE has no dispersion term, so can put a state that dispersion binds, as it does a large adsorbed molecule, far too high. The methods' agreement is therefore also counted without it. A search with twice the effort and another seed led DFT to a highest saddle or a product over 0.1 eV lower in 8 of 28 repeated cases (by up to 1.19 eV), and to another sort of outcome in 3. On bare oxides alone, it found a lower one in 4 of 7. "], "members": [{"member": "Br", "note": "F* + HBr → Br* + HF. H goes to a bridging F that isn't bonded to that Mg atom. Once the gas had left, the ligand moved to another atom. The path was followed only to where the leaving halogen is still bonded to the surface, so a saddle may follow, and the rise may be larger. No saddle was found on its path. Its own record lists a doubt.", "r²SCAN+rVV10": 1.25, "HSE06-D3(BJ)": 1.04, "rev-vdW-DF2": 1.2, "RPBE": 0.86, "ωB97M-V": 1.06}, {"member": "Cl", "note": "F* + HCl → Cl* + HF. H goes to a bridging F that isn't bonded to that Mg atom. Once the gas had left, the ligand moved to another atom. The path was followed only to where the leaving halogen is still bonded to the surface, so a saddle may follow, and the rise may be larger. No saddle was found on its path. Its own record lists a doubt.", "r²SCAN+rVV10": 1.25, "HSE06-D3(BJ)": 1.06, "rev-vdW-DF2": 1.18, "RPBE": 0.85, "ωB97M-V": 1.09}, {"member": "HCOO", "note": "F* + HCOOH → HCOO* + HF. H goes to a bridging F that isn't bonded to that Mg atom.", "r²SCAN+rVV10": 1.29, "HSE06-D3(BJ)": 1.29, "rev-vdW-DF2": 1.22, "RPBE": 1.42, "ωB97M-V": 1.17}, {"member": "acac", "note": "F* + Hacac → acac* + HF. acac is acetylacetonate. H goes to a bridging F that isn't bonded to that Mg atom. Its path ends far above the lowest product."}, {"member": "hfac", "note": "F* + Hhfac → hfac* + HF. hfac is hexafluoroacetylacetonate. H goes to a bridging F that isn't bonded to that Mg atom. In r²SCAN+rVV10 this path's own products lie 1.2 eV above the saddle. Its path ends far above the lowest product."}], "agreement": {"margin": 0.03, "all methods but RPBE": {"on_each_member's_sign": {"agree": 3, "disagree": 0}, "on_each_pair's_order": {"agree": 1, "disagree": 0, "too_close_to_tell": 2}}, "all methods": {"on_each_member's_sign": {"agree": 3, "disagree": 0}, "on_each_pair's_order": {"agree": 1, "disagree": 0, "too_close_to_tell": 2}}, "HSE06-D3(BJ) against r²SCAN+rVV10": {"on_each_member's_sign": {"agree": 3, "disagree": 0}, "on_each_pair's_order": {"agree": 2, "disagree": 0, "too_close_to_tell": 1}, "mean_difference": -0.133, "mean_absolute_difference_as_percent_of_the_mean_size": 10.6, "mean_absolute_difference_in_changes_between_members_as_percent_of_their_mean_size": null}, "rev-vdW-DF2 against r²SCAN+rVV10": {"on_each_member's_sign": {"agree": 3, "disagree": 0}, "on_each_pair's_order": {"agree": 1, "disagree": 0, "too_close_to_tell": 2}, "mean_difference": -0.0633, "mean_absolute_difference_as_percent_of_the_mean_size": 5.0, "mean_absolute_difference_in_changes_between_members_as_percent_of_their_mean_size": null}, "ωB97M-V against r²SCAN+rVV10": {"on_each_member's_sign": {"agree": 3, "disagree": 0}, "on_each_pair's_order": {"agree": 2, "disagree": 0, "too_close_to_tell": 1}, "mean_difference": -0.157, "mean_absolute_difference_as_percent_of_the_mean_size": 12.4, "mean_absolute_difference_in_changes_between_members_as_percent_of_their_mean_size": null}, "RPBE against r²SCAN+rVV10": {"on_each_member's_sign": {"agree": 3, "disagree": 0}, "on_each_pair's_order": {"agree": 2, "disagree": 0, "too_close_to_tell": 1}, "mean_difference": -0.22, "mean_absolute_difference_as_percent_of_the_mean_size": 24.3, "mean_absolute_difference_in_changes_between_members_as_percent_of_their_mean_size": null}}}, {"quantity": "the adsorption energy, in eV", "methods_and_checks": ["A model of a step in thermal atomic layer etching. Materials and reagents are varied systematically, so this pair needn't be a known or workable etch. A star marks what is bound to the surface. Each gas is the one written molecule, though some would condense or form dimers, as those of Al and Ga do strongly. Plane-wave PAW DFT on slabs in the DFT code, with no zero-point terms. A learned potential proposed the structures, r²SCAN+rVV10 converged them, and any other method is a single point on those. This sort missed our check against the temperatures at which chlorosilanes begin to exchange Cl for F on fluoride powders, which tests only an order. Over 14 cases, the path's highest point over the free reagent in r²SCAN+rVV10 put 16 of 22 like pairs (73%) in the measured order, where the mark was 75% and chance gives 50%. No other reagent or sort of surface was tested. Si(CH₃)₄, which doesn't react, lay above SiCl₄ on 5 of the 5 fluorides that have both values, where the mark was 5 of 6. No single step's measured barrier was found. RPBE has no dispersion term, so can put a state that dispersion binds, as it does a large adsorbed molecule, far too high. The methods' agreement is therefore also counted without it. A search with twice the effort and another seed led DFT to a highest saddle or a product over 0.1 eV lower in 8 of 28 repeated cases (by up to 1.19 eV), and to another sort of outcome in 3. On bare oxides alone, it found a lower one in 4 of 7. "], "members": [{"member": "Br", "note": "F* + HBr → Br* + HF. Once the gas had left, the ligand moved to another atom. Its own record lists a doubt.", "r²SCAN+rVV10": -0.86, "HSE06-D3(BJ)": -0.83, "rev-vdW-DF2": -0.72, "RPBE": -0.24, "ωB97M-V": -0.71}, {"member": "Cl", "note": "F* + HCl → Cl* + HF. Once the gas had left, the ligand moved to another atom. Its own record lists a doubt.", "r²SCAN+rVV10": -0.9, "HSE06-D3(BJ)": -0.84, "rev-vdW-DF2": -0.77, "RPBE": -0.32, "ωB97M-V": -0.77}, {"member": "HCOO", "note": "F* + HCOOH → HCOO* + HF.", "r²SCAN+rVV10": -1.57, "HSE06-D3(BJ)": -1.5, "rev-vdW-DF2": -1.4, "RPBE": -0.88, "ωB97M-V": -1.49}, {"member": "acac", "note": "F* + Hacac → acac* + HF. acac is acetylacetonate. Its own record lists a doubt.", "r²SCAN+rVV10": -1.92, "HSE06-D3(BJ)": -1.81, "rev-vdW-DF2": -1.62, "RPBE": -0.47, "ωB97M-V": -1.88}, {"member": "hfac", "note": "F* + Hhfac → hfac* + HF. hfac is hexafluoroacetylacetonate. Its own record lists a doubt.", "r²SCAN+rVV10": -1.56, "HSE06-D3(BJ)": -1.39, "rev-vdW-DF2": -1.24, "RPBE": -0.02, "ωB97M-V": -1.54}], "agreement": {"margin": 0.03, "all methods but RPBE": {"on_each_member's_sign": {"agree": 5, "disagree": 0}, "on_each_pair's_order": {"agree": 8, "disagree": 1, "too_close_to_tell": 1}}, "all methods": {"on_each_member's_sign": {"agree": 4, "disagree": 0, "too_close_to_tell": 1}, "on_each_pair's_order": {"agree": 5, "disagree": 4, "too_close_to_tell": 1}}, "HSE06-D3(BJ) against r²SCAN+rVV10": {"on_each_member's_sign": {"agree": 5, "disagree": 0}, "on_each_pair's_order": {"agree": 8, "disagree": 0, "too_close_to_tell": 2}, "mean_difference": 0.088, "mean_absolute_difference_as_percent_of_the_mean_size": 6.5, "mean_absolute_difference_in_changes_between_members_as_percent_of_their_mean_size": 11.8}, "rev-vdW-DF2 against r²SCAN+rVV10": {"on_each_member's_sign": {"agree": 5, "disagree": 0}, "on_each_pair's_order": {"agree": 9, "disagree": 0, "too_close_to_tell": 1}, "mean_difference": 0.212, "mean_absolute_difference_as_percent_of_the_mean_size": 15.6, "mean_absolute_difference_in_changes_between_members_as_percent_of_their_mean_size": 19.4}, "ωB97M-V against r²SCAN+rVV10": {"on_each_member's_sign": {"agree": 5, "disagree": 0}, "on_each_pair's_order": {"agree": 9, "disagree": 0, "too_close_to_tell": 1}, "mean_difference": 0.084, "mean_absolute_difference_as_percent_of_the_mean_size": 6.2, "mean_absolute_difference_in_changes_between_members_as_percent_of_their_mean_size": 12.5}, "RPBE against r²SCAN+rVV10": {"on_each_member's_sign": {"agree": 4, "disagree": 0, "too_close_to_tell": 1}, "on_each_pair's_order": {"agree": 6, "disagree": 3, "too_close_to_tell": 1}, "mean_difference": 0.976, "mean_absolute_difference_as_percent_of_the_mean_size": 71.7, "mean_absolute_difference_in_changes_between_members_as_percent_of_their_mean_size": 98.6}}}, {"quantity": "the reaction energy, in eV", "methods_and_checks": ["A model of a step in thermal atomic layer etching. Materials and reagents are varied systematically, so this pair needn't be a known or workable etch. A star marks what is bound to the surface. Each gas is the one written molecule, though some would condense or form dimers, as those of Al and Ga do strongly. Plane-wave PAW DFT on slabs in the DFT code, with no zero-point terms. A learned potential proposed the structures, r²SCAN+rVV10 converged them, and any other method is a single point on those. This sort missed our check against the temperatures at which chlorosilanes begin to exchange Cl for F on fluoride powders, which tests only an order. Over 14 cases, the path's highest point over the free reagent in r²SCAN+rVV10 put 16 of 22 like pairs (73%) in the measured order, where the mark was 75% and chance gives 50%. No other reagent or sort of surface was tested. Si(CH₃)₄, which doesn't react, lay above SiCl₄ on 5 of the 5 fluorides that have both values, where the mark was 5 of 6. No single step's measured barrier was found. RPBE has no dispersion term, so can put a state that dispersion binds, as it does a large adsorbed molecule, far too high. The methods' agreement is therefore also counted without it. A search with twice the effort and another seed led DFT to a highest saddle or a product over 0.1 eV lower in 8 of 28 repeated cases (by up to 1.19 eV), and to another sort of outcome in 3. On bare oxides alone, it found a lower one in 4 of 7. "], "members": [{"member": "Br", "note": "F* + HBr → Br* + HF. Once the gas had left, the ligand moved to another atom. A first search with the ligand held on the reacting atom put it 0.6 eV higher in r²SCAN+rVV10. Its own record lists a doubt.", "r²SCAN+rVV10": 0.39, "HSE06-D3(BJ)": 0.21, "rev-vdW-DF2": 0.48, "RPBE": 0.62, "ωB97M-V": 0.35}, {"member": "Cl", "note": "F* + HCl → Cl* + HF. Once the gas had left, the ligand moved to another atom. A first search with the ligand held on the reacting atom put it 0.5 eV higher in r²SCAN+rVV10. Its own record lists a doubt.", "r²SCAN+rVV10": 0.35, "HSE06-D3(BJ)": 0.22, "rev-vdW-DF2": 0.41, "RPBE": 0.53, "ωB97M-V": 0.32}, {"member": "HCOO", "note": "F* + HCOOH → HCOO* + HF.", "r²SCAN+rVV10": -0.38, "HSE06-D3(BJ)": -0.38, "rev-vdW-DF2": -0.28, "RPBE": 0.1, "ωB97M-V": -0.42}, {"member": "acac", "note": "F* + Hacac → acac* + HF. acac is acetylacetonate. The surface after is in the lowest form that was found with the ligand on that atom, and not the path's own. Its own record lists a doubt.", "r²SCAN+rVV10": -0.35, "rev-vdW-DF2": -0.22, "RPBE": 0.4, "HSE06-D3(BJ)": -0.45, "ωB97M-V": -0.45}, {"member": "hfac", "note": "F* + Hhfac → hfac* + HF. hfac is hexafluoroacetylacetonate. The surface after is in the lowest form that was found with the ligand on that atom, and not the path's own. Its own record lists a doubt.", "r²SCAN+rVV10": -0.69, "rev-vdW-DF2": -0.41, "RPBE": 0.62, "HSE06-D3(BJ)": -0.56, "ωB97M-V": -0.7}], "agreement": {"margin": 0.03, "all methods but RPBE": {"on_each_member's_sign": {"agree": 5, "disagree": 0}, "on_each_pair's_order": {"agree": 8, "disagree": 1, "too_close_to_tell": 1}}, "all methods": {"on_each_member's_sign": {"agree": 2, "disagree": 3}, "on_each_pair's_order": {"agree": 4, "disagree": 4, "too_close_to_tell": 2}}, "HSE06-D3(BJ) against r²SCAN+rVV10": {"on_each_member's_sign": {"agree": 5, "disagree": 0}, "on_each_pair's_order": {"agree": 8, "disagree": 0, "too_close_to_tell": 2}, "mean_difference": -0.056, "mean_absolute_difference_as_percent_of_the_mean_size": 25.0, "mean_absolute_difference_in_changes_between_members_as_percent_of_their_mean_size": 26.0}, "rev-vdW-DF2 against r²SCAN+rVV10": {"on_each_member's_sign": {"agree": 5, "disagree": 0}, "on_each_pair's_order": {"agree": 9, "disagree": 0, "too_close_to_tell": 1}, "mean_difference": 0.132, "mean_absolute_difference_as_percent_of_the_mean_size": 30.6, "mean_absolute_difference_in_changes_between_members_as_percent_of_their_mean_size": 16.6}, "ωB97M-V against r²SCAN+rVV10": {"on_each_member's_sign": {"agree": 5, "disagree": 0}, "on_each_pair's_order": {"agree": 8, "disagree": 0, "too_close_to_tell": 2}, "mean_difference": -0.044, "mean_absolute_difference_as_percent_of_the_mean_size": 10.2, "mean_absolute_difference_in_changes_between_members_as_percent_of_their_mean_size": 6.6}, "RPBE against r²SCAN+rVV10": {"on_each_member's_sign": {"agree": 2, "disagree": 3}, "on_each_pair's_order": {"agree": 5, "disagree": 3, "too_close_to_tell": 2}, "mean_difference": 0.59, "mean_absolute_difference_as_percent_of_the_mean_size": 136.6, "mean_absolute_difference_in_changes_between_members_as_percent_of_their_mean_size": 96.2}}}]}